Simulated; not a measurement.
{"formula": "CsAuPuSe3", "space_group": "Cmcm", "property": "effective masses", "method": {"name": "r²SCAN+rVV10 without spin–orbit coupling or phonons, as the bare bands' conductivity masses, averaged over each edge's carriers at 300 K", "program": "The DFT code and BoltzTraP2 26.3.1", "known_error": "We have no test on magnets or on bands as narrow as its electrons', whose masses depend strongly on the functional, and whose real carriers often hop as small polarons."}, "notes": ["A carrier's mass is the harmonic mean over directions.", "The distance to the next band is the least at one k-point, among the states within 0.1 eV of the edge.", "The moments are held in their order, which a real crystal may have lost at 300 K. Another order, even of nearly the same energy, can halve or double a heavy mass.", "Values are capped at 50 mₑ. A heavier mass is only rough, and the interpolation's noise can make it far too light.", "In reality an actinide's 5f bands are much changed by spin–orbit coupling and by correlation, which are left out, so the figures for any edge that is made of them are only a rough guide.", "The remaining notes are on the crystal's structure and ground state.", "A partly filled 5f shell has several states in r²SCAN, and a calculation can end in one that is up to 0.1 eV per atom above the lowest, with another gap and another ranking of the magnetic orders.", "r²SCAN puts the filled 5f levels of plutonium too high and the empty ones too low, so the real gap may be much wider than r²SCAN's.", "The ground state's band edges weren't searched for again with spin–orbit coupling, so its gap with that may be too wide. The ground state's two gaps alone don't show whether spin–orbit coupling has inverted the bands.", "r²SCAN+rVV10 can choose the wrong magnetic order, or give one to a crystal that really has none."], "caution": "Some of these results are doubtful; see the notes after them.", "values": {"electron_mass_mₑ": 9.1, "electron_masses_by_direction_mₑ": {"along a": 3.3, "along c": 43, "along b": "over 50"}, "electron_density_of_states_mass_mₑ": 7.6, "effective_density_of_conduction_states_at_300_K_per_cm3": 5.2e+20, "distance_to_the_next_conduction_band_of_its_spin_eV": 0.0, "hole_mass_mₑ": 1.9, "hole_masses_by_direction_mₑ": {"along c": 0.78, "along a": 3.6, "along b": "over 50"}, "hole_density_of_states_mass_mₑ": 3.0, "effective_density_of_valence_states_at_300_K_per_cm3": 1.3e+20, "distance_to_the_next_valence_band_of_its_spin_eV": 0.13}, "structure": {"cell": {"a": 4.221, "b": 15.637, "c": 10.742}, "sites": [["Cs", "4c", 0, 0.2536, 0.25], ["Au", "4c", 0, 0.546, 0.25], ["Pu", "4a", 0, 0, 0], ["Se", "4c", 0, 0.9403, 0.25], ["Se", "8f", 0, 0.3796, 0.5395]], "relaxed_in": "r²SCAN+rVV10", "starting_structure": "a calculated one from the Alexandria database"}, "ground_state": {"method": "r²SCAN+rVV10", "program": "dft", "energy_above_hull_meV_per_atom": 0, "magnetic_order": "antiferromagnetic", "kind_of_order_is_decided_in_this_method": false}, "notes_on_the_results": {"notes": ["Electrons: 3.26 mₑ along a, 42.8 along c and over 12000 along b, with a harmonic mean of 9.08. Their density-of-states mass, with all bands and valleys, is 7.59 mₑ. At the edge's own wavevector, the next band of its spin lies 0.04 eV higher. Among the states within 0.1 eV of the edge, that vertical distance falls to zero.", "Holes: 0.78 mₑ along c, 3.64 along a and over 50000 along b, with a harmonic mean of 1.92. Their density-of-states mass, with all bands and valleys, is 2.95 mₑ. At the edge's own wavevector, the next band of its spin lies 0.19 eV lower. Among the states within 0.1 eV of the edge, that vertical distance falls to about 0.13 eV.", "The gap of these bands, 0.18 eV, is well under HSE06's, 0.55, so their edges may be other states than the real ones, or have other shapes.", "The magnetic cell is twice as large as the crystal's primitive cell. That folds the bands, so the next band can be the same one, brought from another wavevector.", "The remaining notes are on the crystal's structure and ground state.", "The ground state's moments on plutonium are the spins alone, without the orbital moments that spin–orbit coupling brings. The real moments on plutonium, and their order, may be quite different, or they may vanish.", "The magnetic order is undecided, since the lowest states are too close to rank with confidence."]}, "run_times": {"this_property": ["r²SCAN+rVV10 single point with band energies, 6 runs (24 atoms, 60 k-points, spin-polarised): from 5.9 min (bands at 1 k-point) to 29 min (bands at 320 k-points) on 16 vCPUs, summing to 95 min.", "BoltzTraP2, band interpolation and Boltzmann transport (24 atoms, 24 bands, 370 irreducible k-points): 5 s on 4 vCPUs (AMD EPYC).", "Together these used 25 vCPU-hours."]}}